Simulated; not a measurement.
{"title": "Solution and diffusion of O in amorphous Ru₅₀Zr₅₀", "host": "amorphous Ru₅₀Zr₅₀", "guest": "O", "method": "Plane-wave PAW DFT in VASP 6.6.1, as means over periodic cells of 100 to 120 atoms that learned potentials quenched. The learned potential PET-MAD-S 1.6 mapped the guest's sites and hops. r²SCAN chose among them, and relaxed the lowest site and the highest saddle. PBEsol and RPBE are single points on those structures, scaled to their own volumes of the host, and may themselves prefer others. The searches, relaxations and vibrations used 400 eV, the k-point (¼, ¼, ¼), Gaussian smearing of 0.15 eV and, for most elements, cheaper PAW files. The final single points used 500 eV, a shifted 2×2×2 mesh and smearing of 0.1 eV, extrapolated to none, with the files O_GW_new, Zr_sv, Ru_pv. Atoms were moved without spin. r²SCAN's final run was repeated from starting moments for the glass alone, and for another structure if that or a rough test of its own gained over 0.01 eV. The lower counts, and the other methods have no spin. r²SCAN favours moments, so a few μB in a cell needn't mean that the real glass is magnetic. The potential's own forces on the glass alone were subtracted from it, and we added weak springs against the glass's rearrangements, which it puts too low. Sites and tops were ranked by DFT's single points, less the potential's estimate of their further relaxation, and it also chose the steps of DFT's relaxations. The highest saddle was converged on DFT's forces, has a negative curvature along its mode, and was relaxed to both sides. The energies of the other sites and tops are r²SCAN's single points at structures that the potential relaxed, and so are too high, and can lie over the converged saddle. The chain's neighbours and jumps are all the potential's, and its sample of places is spread evenly over the potential's ranking.", "lab_check": "This sort of case hasn't been checked against measurements. For H in metallic glasses, the same calculation mostly gave barriers that were too high, by 30 to 80%, and too low a D.", "known_errors": "Six cells with H, O or F were repeated in r²SCAN in four ways: on a 3×3×3 mesh, at 600 eV with more exact PAW files, relaxed on the final settings, and in a second program (our DFT code). The activation energy of diffusion moved by at most 0.08 eV or 6%, and the solution energy by at most 0.03 eV or 14% for H, and 0.11 eV or 3% for O and F. The search can err by more. A harder map, from another seed, changed neither energy in three cells with H. In six with O or F it left the solution energy alone, and changed the activation energy by −7 to +3%, or once by −13% through a fall of the glass's own. In three with Cl it moved the solution energy by −0.9 to +0.2 eV (up to 70%), and the activation energy by −8 to +39%. Relaxing four more sites in DFT gave a lower total energy in 2 of 12 cells with O or F, by 8 and 24% of the activation energy, perhaps through falls of the glass's own. No other guest had these tests. They came before a further search, with the guest in each host atom's place, which a cell names if it had it. Between the cells of one glass, the activation energy of diffusion has a standard deviation of about 15%. The solution energy's is 0.06 eV for H in alloys and 0.2 eV in nitrides and carbides (of a typical 0.4 eV), 0.2 to 0.3 eV for N, O and F (about 10%), 0.3 to 0.4 eV for B, C and Cl (35 to 50%), and 0.2, 0.45 and 0.7 eV for He, S and Ar (about 20%). Br's is 0.7 eV, as large as its typical value. A smaller difference between two hosts may be chance.", "the_host": {"cells": "3 periodic cells with no surface, chosen from four or five for a low energy and no strong Bragg peak, though so small a cell can be partly ordered or demixed. Learned potentials quenched them from the melt (NEP89, under 1 GPa, at about 7 and 30 K/ps; PET-MAD-S 1.6 at about 50 K/ps). The learned PET-MAD-S 1.6 annealed each briefly and kept whichever of 570 or more local disturbances, swaps of unlike atoms among them, lowered it, and r²SCAN relaxed it to about zero stress, in our DFT code, which also gave its density and modulus. Such a glass can still settle further, and a deposited film can be more porous, less pure or crystalline.", "atoms_in_a_cell": {"Ru": 50, "Zr": 50}, "density_g_cm3": 8.82, "rough_bulk_modulus_GPa": 170.0}, "definitions": "The guest is one added, neutral atom in a cell of fixed size. No atom is taken out, so a slow reaction with the film could end lower. Its solution energy is that of the lowest site found, over the glass and one atom's share of triplet O₂ gas, in the same method. The activation energy of permeation is that of the highest saddle on the lowest chain of hops found that repeats without end, in whichever direction is easiest, from the same zero, and can be negative. That of diffusion is the difference of the two. Both are for a dilute guest that has found the lowest site, with no pores, surfaces or other guests, and none of the three includes vibrations. A chain restores the glass once in each period, so any easier way that leaves it changed, as by trading places with its atoms, is missed. Sites at which the potential shows that the glass has had a fall of its own aren't used. Where DFT still finds that the glass's moves at the site or the saddle lower it without the guest, that energy counts from the lower glass. The guest's own damage can hide such a fall, and none is taken out of the total energies of the chain and the other places. Vibrations are the guest's own, harmonic, with the host held, and at the saddle the two highest count. All three can be real there, since the unstable mode also moves the host. A zero-point term is to be added to its energy. D can be off by several orders of magnitude, and by most when cold. It's the chain's mean squared jump times the quantum harmonic rate from the lowest site over the highest saddle, with no tunnelling, no other sites filled and no other saddles. Its mean over the cells is geometric. A partial volume comes from the rise in pressure and the host's rough bulk modulus, and so does the estimated change at a relaxed volume, which isn't included in any value. Neighbours are at most 15% farther than the nearest atom, or 28% once each distance is divided by the sum of the two covalent radii. atoms_near gives the x, y and z from the guest, in Å, of the atoms within 3.4 Å. Charges are Bader's.", "means_over_the_cells": {"solution_energy_eV": {"r²SCAN": -5.04, "PBEsol": -4.79, "RPBE": -4.2}, "activation_energy_of_permeation_eV": {"r²SCAN": -2.92, "PBEsol": -2.73, "RPBE": -2.28}, "activation_energy_of_diffusion_eV": {"r²SCAN": 2.11, "PBEsol": 2.06, "RPBE": 1.92}, "zero-point_terms_eV": {"r²SCAN": {"solution_energy": 0.02, "activation_energy_of_permeation": 0.01, "activation_energy_of_diffusion": -0.01}}, "log10_of_D_in_m²_per_s": {"25 °C": {"r²SCAN": -42.4, "PBEsol": -41.6, "RPBE": -39.1, "spread": 3.3}, "100 °C": {"r²SCAN": -35.2, "PBEsol": -34.6, "RPBE": -32.6, "spread": 2.6}, "400 °C": {"r²SCAN": -22.5, "PBEsol": -22.2, "RPBE": -21.1, "spread": 1.4}}, "log10_of_the_ideal_gas's_pressure_in_bar_that_half_fills_the_lowest_site": {"25 °C": {"r²SCAN": -160.8, "PBEsol": -152.4, "RPBE": -132.6, "spread": 28.3}, "100 °C": {"r²SCAN": -126.7, "PBEsol": -120.0, "RPBE": -104.1, "spread": 22.6}, "400 °C": {"r²SCAN": -66.2, "PBEsol": -62.5, "RPBE": -53.7, "spread": 12.5}}}, "methods_agree_on_the_sign_of": {"solution_energy": true, "activation_energy_of_permeation": true}, "methods'_spread_as_a_%_of_the_activation_energy_of_diffusion": 9, "by_cell": {"cell 1": {"search": "On the potential, 220 starts, 100 shakes of the lower sites and 283 rough paths gave sites at 164 places over 1 Å apart, and 54 saddles. No saddles were found to join 5 of the paths that were refined, which count by their highest points. In its further search for the lowest site, 500 starts had the guest in a host atom's place, and that atom in a hole beside it.", "solution_energy_eV": {"r²SCAN": -4.82, "PBEsol": -4.64, "RPBE": -3.96}, "activation_energy_of_permeation_eV": {"r²SCAN": -2.86, "PBEsol": -2.69, "RPBE": -2.23}, "activation_energy_of_diffusion_eV": {"r²SCAN": 1.96, "PBEsol": 1.95, "RPBE": 1.73}, "r²SCAN": {"lowest_site": {"neighbours_Å": "Zr 2.18, Zr 2.18, Zr 2.22, Ru 2.23, Zr 2.33, Zr 2.60", "charge_e": -1.41, "cell's_moment_μB": {"with_the_guest": 0.0, "glass_alone": 0.0}, "wavenumbers_per_cm": "274, 377, 432", "partial_volume_Å³": 1.5, "estimated_change_at_a_relaxed_volume_eV": 0.0, "host's_largest_move_Å": "Ru 0.33", "without_the_guest": "the glass relaxes back", "atoms_near": "Zr 0.12 -1.12 -1.86; Zr -2.11 -0.25 0.47; Zr -0.20 2.06 -0.81; Ru 2.23 -0.04 -0.11; Zr 0.70 0.90 2.04; Zr 0.68 -2.23 1.14; Ru -1.05 -1.15 2.79"}, "highest_saddle": {"neighbours_Å": "Zr 2.07, Ru 2.11, Zr 2.19, Ru 2.34", "charge_e": -1.28, "cell's_moment_μB": {"with_the_guest": 0.0, "glass_alone": 0.0}, "wavenumbers_per_cm": "98i, 358, 443", "partial_volume_Å³": 7.6, "estimated_change_at_a_relaxed_volume_eV": -0.03, "host's_largest_move_Å": "Ru 0.81", "without_the_guest": "the glass relaxes back", "atoms_near": "Zr 0.10 1.91 0.78; Ru -0.59 0.17 -2.02; Zr -0.65 -0.93 1.88; Ru -0.70 -2.14 -0.64; Zr 2.06 0.70 -1.75; Zr -3.14 0.36 -0.16; Ru 2.18 -2.06 -1.20"}, "total_energies_over_the_lowest_site's_on_the_searches'_settings_eV": {"an_even_sample_of_the_places": [["1 Ru, 5 Zr", 0.93], ["1 Ru, 4 Zr", 1.47], ["1 Ru, 3 Zr", 1.56], ["1 Ru, 4 Zr", 1.62], ["3 Ru, 3 Zr", 1.72], ["2 Ru, 3 Zr", 1.63], ["2 Ru, 3 Zr", 1.99], ["2 Ru, 4 Zr", 2.26], ["2 Ru, 3 Zr", 2.51], ["4 Ru, 2 Zr", 2.96]], "one_period_of_the_chain": [{"from": "1 Ru, 4 Zr", "site_eV": 1.21, "jump_Å": 1.9, "through": "2 Ru, 2 Zr", "converged_saddle_eV": 1.89}, {"from": "2 Ru, 3 Zr", "site_eV": 1.29, "jump_Å": 1.5, "through": "1 Ru, 3 Zr", "top_eV": 1.64}, {"from": "4 Zr", "site_eV": 1.22, "jump_Å": 0.4, "through": "4 Zr", "top_eV": 1.57}, {"from": "1 Ru, 4 Zr", "site_eV": 1.53, "jump_Å": 1.6, "through": "1 Ru, 3 Zr", "top_eV": 1.88}, {"from": "1 Ru, 4 Zr", "site_eV": 1.84, "jump_Å": 0.5, "saddle": "none on the potential"}, {"from": "1 Ru, 3 Zr", "site_eV": 1.72, "jump_Å": 0.7, "through": "1 Ru, 3 Zr", "top_eV": 1.63}, {"from": "1 Ru, 3 Zr", "site_eV": 1.59, "jump_Å": 2.1, "through": "1 Ru, 3 Zr", "top_eV": 1.81}, {"from": "4 Zr", "site_eV": 1.24, "jump_Å": 1.5, "through": "1 Ru, 3 Zr", "top_eV": 1.78}, {"from": "2 Ru, 3 Zr", "site_eV": 1.6, "jump_Å": 1.0, "through": "2 Ru, 4 Zr", "top_eV": 1.56}, {"from": "2 Ru, 3 Zr", "site_eV": 1.45, "jump_Å": 2.1, "through": "2 Ru, 2 Zr", "top_eV": 1.65}, {"from": "4 Zr", "site_eV": 1.19, "jump_Å": 0.2, "saddle": "none on the potential"}, {"from": "4 Zr", "site_eV": 1.06, "jump_Å": 1.1, "through": "4 Zr", "top_eV": 1.08}, {"from": "4 Zr", "site_eV": 0.66, "jump_Å": 1.6, "through": "3 Zr", "top_eV": 1.26}, {"from": "4 Zr", "site_eV": 0.65, "jump_Å": 2.2, "through": "1 Ru, 3 Zr", "rough_path's_top_eV": 1.19}, {"from": "1 Ru, 4 Zr", "site_eV": 0.63, "jump_Å": 2.3, "through": "1 Ru, 3 Zr", "top_eV": 0.98}, {"from": "1 Ru, 5 Zr", "site_eV": 0.08, "jump_Å": 2.2, "through": "1 Ru, 3 Zr", "top_eV": 1.71}]}}}, "cell 2": {"search": "On the potential, 220 starts, 100 shakes of the lower sites and 734 rough paths gave sites at 164 places over 1 Å apart, and 109 saddles. No saddles were found to join 21 of the paths that were refined, which count by their highest points. In its further search for the lowest site, 500 starts had the guest in a host atom's place, and that atom in a hole beside it.", "solution_energy_eV": {"r²SCAN": -4.94, "PBEsol": -4.64, "RPBE": -4.11}, "activation_energy_of_permeation_eV": {"r²SCAN": -3.04, "PBEsol": -2.85, "RPBE": -2.4}, "activation_energy_of_diffusion_eV": {"r²SCAN": 1.9, "PBEsol": 1.79, "RPBE": 1.71}, "r²SCAN": {"lowest_site": {"neighbours_Å": "Zr 2.08, Zr 2.08, Zr 2.15, Zr 2.40, Zr 2.47", "charge_e": -1.43, "cell's_moment_μB": {"with_the_guest": 0.0, "glass_alone": 0.0}, "wavenumbers_per_cm": "215, 457, 526", "partial_volume_Å³": 6.1, "estimated_change_at_a_relaxed_volume_eV": -0.02, "host's_largest_move_Å": "Ru 0.57", "without_the_guest": "the glass relaxes to another state, at +0.05 eV on the searches' settings", "atoms_near": "Zr 0.31 -1.98 0.55; Zr 0.18 0.23 -2.06; Zr -0.27 1.97 0.81; Zr -2.33 -0.56 -0.19; Zr 2.44 0.35 0.14; Ru 1.96 -0.58 2.65"}, "highest_saddle": {"neighbours_Å": "Zr 2.07, Zr 2.10, Ru 2.11, Ru 2.13", "charge_e": -1.26, "cell's_moment_μB": {"with_the_guest": 0.0, "glass_alone": 0.0}, "wavenumbers_per_cm": "111, 413, 542", "partial_volume_Å³": 8.2, "estimated_change_at_a_relaxed_volume_eV": -0.03, "host's_largest_move_Å": "Ru 0.28", "without_the_guest": "the glass relaxes back", "atoms_near": "Zr 0.58 -1.31 1.49; Zr -0.51 0.53 -1.97; Ru 1.24 1.62 0.56; Ru -2.02 -0.67 0.04; Zr -1.87 0.97 2.16; Zr 0.97 -2.50 -1.51; Ru 3.03 -0.49 -1.15"}, "total_energies_over_the_lowest_site's_on_the_searches'_settings_eV": {"an_even_sample_of_the_places": [["1 Ru, 4 Zr", 1.11], ["2 Ru, 3 Zr", 1.46], ["1 Ru, 3 Zr", 1.62], ["2 Ru, 3 Zr", 1.84], ["2 Ru, 3 Zr", 1.98], ["2 Ru, 3 Zr", 2.09], ["2 Ru, 4 Zr", 2.26], ["2 Ru, 3 Zr", 2.19], ["2 Ru, 2 Zr", 2.67], ["3 Ru, 3 Zr", 2.97]], "one_period_of_the_chain": [{"from": "2 Ru, 4 Zr", "site_eV": 1.43, "jump_Å": 1.7, "through": "2 Ru, 2 Zr", "converged_saddle_eV": 1.94}, {"from": "2 Ru, 3 Zr", "site_eV": 1.79, "jump_Å": 1.3, "through": "1 Ru, 3 Zr", "top_eV": 1.88}, {"from": "1 Ru, 4 Zr", "site_eV": 1.1, "jump_Å": 1.9, "through": "1 Ru, 3 Zr", "top_eV": 1.25}, {"from": "4 Zr", "site_eV": 0.17, "jump_Å": 1.9, "through": "1 Ru, 3 Zr", "top_eV": 1.29}, {"from": "1 Ru, 3 Zr", "site_eV": 1.21, "jump_Å": 0.0, "through": "1 Ru, 3 Zr", "top_eV": 1.3}, {"from": "1 Ru, 3 Zr", "site_eV": 1.48, "jump_Å": 2.2, "through": "1 Ru, 4 Zr", "top_eV": 1.84}, {"from": "4 Zr", "site_eV": 1.3, "jump_Å": 1.9, "through": "2 Ru, 4 Zr", "top_eV": 1.49}, {"from": "2 Ru, 3 Zr", "site_eV": 1.24, "jump_Å": 2.2, "through": "1 Ru, 3 Zr", "converged_saddle_eV": 1.85}, {"from": "1 Ru, 5 Zr", "site_eV": 0.75, "jump_Å": 2.1, "through": "3 Zr", "top_eV": 1.84}, {"from": "1 Ru, 4 Zr", "site_eV": 1.11, "jump_Å": 0.1, "through": "1 Ru, 4 Zr", "top_eV": 1.06}, {"from": "1 Ru, 4 Zr", "site_eV": 1.06, "jump_Å": 2.5, "through": "1 Ru, 3 Zr", "rough_path's_top_eV": 1.87}, {"from": "4 Zr", "site_eV": 0.78, "jump_Å": 0.6, "through": "4 Zr", "top_eV": 1.2}, {"from": "1 Ru, 4 Zr", "site_eV": 1.13, "jump_Å": 0.0, "saddle": "none on the potential"}, {"from": "1 Ru, 4 Zr", "site_eV": 1.16, "jump_Å": 1.3, "through": "1 Ru, 3 Zr", "rough_path's_top_eV": 1.45}, {"from": "1 Ru, 4 Zr", "site_eV": 1.32, "jump_Å": 1.5, "through": "5 Zr", "rough_path's_top_eV": 1.63}, {"from": "1 Ru, 4 Zr", "site_eV": 1.41, "jump_Å": 2.0, "through": "3 Zr", "top_eV": 2.06}, {"from": "1 Ru, 4 Zr", "site_eV": 1.27, "jump_Å": 0.8, "through": "1 Ru, 5 Zr", "top_eV": 1.31}, {"from": "1 Ru, 4 Zr", "site_eV": 1.29, "jump_Å": 1.5, "through": "1 Ru, 3 Zr", "top_eV": 1.61}, {"from": "1 Ru, 4 Zr", "site_eV": 1.57, "jump_Å": 2.3, "through": "4 Zr", "rough_path's_top_eV": 1.6}, {"from": "1 Ru, 4 Zr", "site_eV": 0.92, "jump_Å": 0.8, "through": "1 Ru, 4 Zr", "top_eV": 1.13}, {"from": "1 Ru, 4 Zr", "site_eV": 1.1, "jump_Å": 1.0, "through": "4 Zr", "top_eV": 1.11}, {"from": "1 Ru, 4 Zr", "site_eV": 0.65, "jump_Å": 0.0, "through": "1 Ru, 4 Zr", "top_eV": 0.57}, {"from": "1 Ru, 4 Zr", "site_eV": 0.56, "jump_Å": 1.6, "through": "1 Ru, 4 Zr", "top_eV": 1.36}, {"from": "2 Ru, 4 Zr", "site_eV": 0.83, "jump_Å": 0.0, "through": "1 Ru, 4 Zr", "top_eV": 0.84}, {"from": "1 Ru, 4 Zr", "site_eV": 0.94, "jump_Å": 2.2, "through": "1 Ru, 3 Zr", "rough_path's_top_eV": 2.03}, {"from": "1 Ru, 4 Zr", "site_eV": 2.0, "jump_Å": 1.4, "through": "1 Ru, 3 Zr", "top_eV": 2.2}, {"from": "1 Ru, 4 Zr", "site_eV": 2.04, "jump_Å": 2.2, "through": "1 Ru, 3 Zr", "converged_saddle_eV": 1.83}, {"from": "1 Ru, 3 Zr", "site_eV": 1.64, "jump_Å": 1.3, "through": "1 Ru, 3 Zr", "top_eV": 1.77}, {"from": "1 Ru, 4 Zr", "site_eV": 1.39, "jump_Å": 1.3, "through": "1 Ru, 3 Zr", "top_eV": 1.63}]}}}, "cell 3": {"search": "On the potential, 220 starts, 100 shakes of the lower sites and 413 rough paths gave sites at 166 places over 1 Å apart, and 72 saddles. No saddles were found to join 6 of the paths that were refined, which count by their highest points. In its further search for the lowest site, 500 starts had the guest in a host atom's place, and that atom in a hole beside it.", "solution_energy_eV": {"r²SCAN": -5.35, "PBEsol": -5.08, "RPBE": -4.53}, "activation_energy_of_permeation_eV": {"r²SCAN": -2.87, "PBEsol": -2.63, "RPBE": -2.22}, "activation_energy_of_diffusion_eV": {"r²SCAN": 2.48, "PBEsol": 2.45, "RPBE": 2.31}, "r²SCAN": {"lowest_site": {"neighbours_Å": "Zr 2.09, Zr 2.14, Zr 2.16, Zr 2.17", "charge_e": -1.43, "cell's_moment_μB": {"with_the_guest": 0.0, "glass_alone": 0.0}, "wavenumbers_per_cm": "309, 366, 516", "partial_volume_Å³": 4.4, "estimated_change_at_a_relaxed_volume_eV": -0.01, "host's_largest_move_Å": "Ru 3.55", "without_the_guest": "the glass relaxes to another state, at +0.09 eV on the searches' settings", "atoms_near": "Zr 0.83 1.60 -1.07; Zr 0.98 -1.58 1.05; Zr -1.81 0.05 1.18; Zr -0.83 -1.02 -1.73; Zr 0.84 1.31 2.56"}, "highest_saddle": {"neighbours_Å": "Zr 2.04, Zr 2.04, Ru 2.06", "charge_e": -1.28, "cell's_moment_μB": {"with_the_guest": 0.0, "glass_alone": 0.0}, "wavenumbers_per_cm": "214i, 464, 571", "partial_volume_Å³": 8.4, "estimated_change_at_a_relaxed_volume_eV": -0.04, "host's_largest_move_Å": "Ru 0.36", "without_the_guest": "the glass relaxes back", "atoms_near": "Zr -1.69 -0.32 1.10; Zr 1.24 -1.55 0.49; Ru -0.77 1.21 -1.48; Ru 1.77 1.49 0.54; Ru 1.80 0.42 -2.30; Zr -1.20 -2.24 -1.68; Zr 0.61 0.55 2.98; Zr -0.76 2.95 0.65"}, "total_energies_over_the_lowest_site's_on_the_searches'_settings_eV": {"an_even_sample_of_the_places": [["4 Zr", 1.45], ["4 Zr", 1.55], ["1 Ru, 3 Zr", 2.15], ["1 Ru, 3 Zr", 1.73], ["1 Ru, 3 Zr", 2.16], ["3 Ru, 3 Zr", 2.29], ["2 Ru, 2 Zr", 2.42], ["2 Ru, 3 Zr", 2.64], ["2 Ru, 2 Zr", 3.13], ["2 Ru, 2 Zr", 3.58]], "one_period_of_the_chain": [{"from": "1 Ru, 3 Zr", "site_eV": 1.36, "jump_Å": 2.0, "through": "1 Ru, 2 Zr", "converged_saddle_eV": 2.48}, {"from": "2 Ru, 4 Zr", "site_eV": 1.98, "jump_Å": 0.0, "through": "1 Ru, 4 Zr", "top_eV": 2.24}, {"from": "1 Ru, 4 Zr", "site_eV": 2.05, "jump_Å": 1.3, "through": "2 Ru, 4 Zr", "top_eV": 2.55}, {"from": "2 Ru, 3 Zr", "site_eV": 2.45, "jump_Å": 2.1, "through": "1 Ru, 3 Zr", "top_eV": 2.58}, {"from": "4 Zr", "site_eV": 1.7, "jump_Å": 1.4, "through": "4 Zr", "top_eV": 1.81}, {"from": "4 Zr", "site_eV": 0.53, "jump_Å": 2.5, "through": "3 Zr", "rough_path's_top_eV": 1.12}, {"from": "1 Ru, 4 Zr", "site_eV": 0.58, "jump_Å": 0.0, "through": "1 Ru, 4 Zr", "top_eV": 0.55}, {"from": "1 Ru, 4 Zr", "site_eV": 0.49, "jump_Å": 2.4, "through": "1 Ru, 3 Zr", "top_eV": 1.8}, {"from": "1 Ru, 4 Zr", "site_eV": 1.43, "jump_Å": 1.9, "through": "1 Ru, 3 Zr", "top_eV": 2.27}, {"from": "1 Ru, 3 Zr", "site_eV": 2.25, "jump_Å": 0.0, "through": "1 Ru, 3 Zr", "top_eV": 2.26}, {"from": "1 Ru, 3 Zr", "site_eV": 2.33, "jump_Å": 2.0, "through": "1 Ru, 3 Zr", "rough_path's_top_eV": 2.32}, {"from": "2 Ru, 3 Zr", "site_eV": 1.73, "jump_Å": 0.5, "through": "1 Ru, 3 Zr", "top_eV": 1.76}, {"from": "1 Ru, 3 Zr", "site_eV": 1.74, "jump_Å": 1.6, "through": "1 Ru, 3 Zr", "top_eV": 2.42}, {"from": "2 Ru, 3 Zr", "site_eV": 1.91, "jump_Å": 1.6, "through": "3 Zr", "top_eV": 2.42}]}}}}, "doubts": ["Some of these results are doubtful; see the notes after them."], "notes_on_the_results": {"doubts": ["In cell 3, at the lowest site one of the host's Ru atoms has moved 3.6 Å, to another place. The search can miss lower sites of that sort, and the way to this one wasn't calculated."]}, "run_times": ["r²SCAN relaxation of the glass alone, in VASP, 3 runs (100 atoms): 539 to 712 s each on 16 vCPUs (AMD EPYC, Intel Xeon).", "a map of the guest's sites and hops on the learned potential PET-MAD-S 1.6, 3 runs (101 atoms): 2,980 to 4,233 s each on 32 vCPUs (AMD EPYC, Intel Xeon).", "r²SCAN single points, relaxations and vibrations at the guest's sites, in VASP, 5 runs (101 atoms): 738 to 4,317 s each on 32 vCPUs (Intel Xeon).", "final r²SCAN single point without spin, in VASP, 10 runs (100 to 101 atoms): 1,461 to 3,395 s each on 32 vCPUs (AMD EPYC).", "final r²SCAN single point with spin, in VASP, 3 runs (100 atoms): 3,733 to 5,345 s each on 32 vCPUs (AMD EPYC, Intel Xeon).", "r²SCAN single points with and without spin, in VASP, 7 runs (101 atoms): 825 to 1,500 s each on 16 vCPUs (AMD EPYC, Intel Xeon).", "final PBEsol single point without spin, in VASP, 10 runs (100 to 101 atoms): 488 to 1,075 s each on 32 vCPUs (AMD EPYC, Intel Xeon).", "final RPBE single point without spin, in VASP, 10 runs (100 to 101 atoms): 591 to 1,154 s each on 32 vCPUs (AMD EPYC, Intel Xeon).", "r²SCAN relaxation of the glass with its guest taken out, in VASP, 12 runs (100 atoms): 701 to 2,757 s each on 16 vCPUs (AMD EPYC, Intel Xeon).", "r²SCAN single points, saddles and vibrations along the guest's chains of hops, in VASP, 3 runs (101 atoms): 8,190 to 36,377 s each on 32 vCPUs (AMD EPYC, Intel Xeon).", "the guest in the host's atoms' places, on the learned potential PET-MAD-S 1.6, 3 runs (101 atoms): 680 to 891 s each on 32 vCPUs (Intel Xeon).", "r²SCAN single points of the guest's gas or crystal, in VASP (2 atoms): 526 s on 16 vCPUs (AMD EPYC).", "PBEsol single points of the guest's gas or crystal, in VASP (2 atoms): 488 s on 16 vCPUs (AMD EPYC).", "RPBE single points of the guest's gas or crystal, in VASP (2 atoms): 416 s on 16 vCPUs (AMD EPYC)."]}